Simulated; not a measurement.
{"formula": "Ca2Fe22O33", "space_group": "P1", "property": "band gap and magnetic moments under pressure", "method": {"name": "r²SCAN+U (U = 2.5 eV on Fe), from cells of slightly less and more volume with the shape and atoms relaxed, at 0 K", "program": "dft", "known_error": "In our tests of r²SCAN on nine mostly stiff crystals without moments, the gap's dE/d ln V was on average 1.0 eV from the measured one and its dE/dP 7 meV per GPa, though a soft crystal's error per GPa can be many times that, and those tests say nothing of a magnet's slopes."}, "notes": ["The remaining notes are on the crystal's structure and ground state.", "In our tests on oxides, the gap in r²SCAN with a U missed measured ones by 0.5 eV on average, and was about as often too wide as too narrow.", "r²SCAN+U can choose the wrong magnetic order, or give one to a crystal that really has none.", "With a U, an order of the d orbitals can distort a crystal far more than it really does."], "caution": "The crystal's structure or ground state is in some doubt; see the notes after the results.", "structure": {"cell": {"a": 5.932, "b": 5.941, "c": 20.951, "alpha": 82.11, "beta": 82.01, "gamma": 60.18}, "sites": [["Ca", "1a", 0, 0, 0], ["Ca", "1a", 0.0928, 0.0908, 0.7069], ["Fe", "1a", 0.0464, 0.045, 0.3534], ["Fe", "1a", 0.0462, 0.5451, 0.3534], ["Fe", "1a", 0.0471, 0.3648, 0.8533], ["Fe", "1a", 0.1363, 0.6126, 0.591], ["Fe", "1a", 0.1624, 0.155, 0.5034], ["Fe", "1a", 0.2534, 0.2545, 0.2353], ["Fe", "1a", 0.342, 0.3434, 0.9673], ["Fe", "1a", 0.3865, 0.7022, 0.8534], ["Fe", "1a", 0.4226, 0.4248, 0.7117], ["Fe", "1a", 0.4493, 0.474, 0.117], ["Fe", "1a", 0.4751, 0.9578, 0.1156], ["Fe", "1a", 0.5148, 0.5186, 0.44], ["Fe", "1a", 0.5463, 0.0453, 0.3534], ["Fe", "1a", 0.5779, 0.5716, 0.2668], ["Fe", "1a", 0.6209, 0.6383, 0.59], ["Fe", "1a", 0.6416, 0.1319, 0.591], ["Fe", "1a", 0.6699, 0.6643, 0.9951], ["Fe", "1a", 0.7089, 0.0416, 0.8536], ["Fe", "1a", 0.7515, 0.7466, 0.7395], ["Fe", "1a", 0.8394, 0.8353, 0.4716], ["Fe", "1a", 0.9301, 0.9352, 0.2035], ["Fe", "1a", 0.9567, 0.4532, 0.1158], ["O", "1a", 0.0054, 0.407, 0.9521], ["O", "1a", 0.0472, 0.0232, 0.8529], ["O", "1a", 0.0868, 0.4587, 0.7546], ["O", "1a", 0.1098, 0.6006, 0.1727], ["O", "1a", 0.1185, 0.1164, 0.174], ["O", "1a", 0.1844, 0.7017, 0.408], ["O", "1a", 0.1993, 0.1789, 0.4105], ["O", "1a", 0.2834, 0.7446, 0.6435], ["O", "1a", 0.311, 0.312, 0.0636], ["O", "1a", 0.3122, 0.2786, 0.6435], ["O", "1a", 0.3446, 0.8094, 0.0634], ["O", "1a", 0.3935, 0.3715, 0.8621], ["O", "1a", 0.3939, 0.9064, 0.2992], ["O", "1a", 0.4025, 0.6401, 0.9503], ["O", "1a", 0.4032, 0.3804, 0.2953], ["O", "1a", 0.4559, 0.685, 0.7566], ["O", "1a", 0.4848, 0.4805, 0.532], ["O", "1a", 0.4948, 0.9774, 0.5349], ["O", "1a", 0.5976, 0.1184, 0.1719], ["O", "1a", 0.6079, 0.6099, 0.1748], ["O", "1a", 0.6355, 0.0072, 0.9506], ["O", "1a", 0.689, 0.7101, 0.4115], ["O", "1a", 0.6914, 0.0838, 0.7564], ["O", "1a", 0.6989, 0.1838, 0.4077], ["O", "1a", 0.7025, 0.7267, 0.8451], ["O", "1a", 0.7475, 0.3093, 0.6437], ["O", "1a", 0.7796, 0.3452, 0.0636], ["O", "1a", 0.7815, 0.7786, 0.6433], ["O", "1a", 0.8102, 0.7813, 0.0628], ["O", "1a", 0.8932, 0.9115, 0.2963], ["O", "1a", 0.9082, 0.3882, 0.2988], ["O", "1a", 0.9765, 0.4898, 0.5342], ["O", "1a", 0.9791, 0.9687, 0.5328]], "relaxed_in": "r²SCAN+U (U = 2.5 eV on Fe)", "starting_structure": "a measured one from the Crystallography Open Database"}, "values": {"gap_slope_with_pressure_meV_per_GPa": -11.4, "gap_slope_with_log_volume_eV": 1.93, "least_direct_gap_slope_with_log_volume_eV": 1.67, "log_moment_slope_with_log_volume": 0.11, "hydrostatic_bulk_modulus_GPa": 169}, "ground_state": {"method": "r²SCAN+U", "program": "dft", "energy_above_hull_meV_per_atom": 18, "band_gap_eV": 0.62, "magnetic_order": "ferrimagnetic"}, "notes_on_the_results": {"notes": ["With 2% less and more volume (steps of 0.02 in ln V), and the shape and atoms relaxed, in the same magnetic order, the pressure changes by +3.53 and −3.24 GPa, which is a bulk modulus of 169 GPa. Each 1% of volume changes a by 0.34%, b by 0.35% and c by 0.30%, and the angles too.", "The r²SCAN+U gap changes by −38 meV when squeezed and by +39 meV when stretched, so dE/d ln V is 1.93 eV and dE/dP is −11.4 meV per GPa.", "The least direct gap changes by −33 meV when squeezed and by +34 meV when stretched, so its dE/d ln V is 1.67 eV and its dE/dP is −9.9 meV per GPa.", "The integral of the spin density's size, which is 1.69 μB per atom, changes by −0.22% when squeezed and by +0.21% when stretched, so d ln m/d ln V is 0.11. The net moment doesn't change.", "The remaining notes are on the crystal's structure and ground state.", "An atom of Fe has a shortest bond of 2.04 Å, against 2.18 in the starting structure.", "The crystal's relaxation began in space group R32 with 57 atoms in the primitive cell, and didn't keep that symmetry."]}, "run_times": {"this_property": ["r²SCAN+U relaxation in a fixed cell, 9 runs (57 atoms, 70 k-points, spin-polarised): from 4.6 min (1 step) to 29 min (7 steps) on 16 vCPUs (AMD EPYC), summing to 3.2 h.", "r²SCAN+U single point with band energies, 3 runs (57 atoms, 70 k-points, bands at 53 k-points, spin-polarised): 4.5 to 7.3 min each on 16 vCPUs (AMD EPYC), summing to 18 min.", "Together these used 56 vCPU-hours."]}}